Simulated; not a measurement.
{"formula": "C9H16B9CoP2", "space_group": "P-1", "property": "Bader charges", "method": {"name": "r²SCAN+rVV10, with Bader's analysis of the density", "program": "our DFT code", "known_error": "In our tests on over 100 crystals, our DFT code's and VASP's mean charges of an element differed by 0.01 e in the median, and by about 0.3 e at most, in perchlorates, where our DFT code's match a calculation with all the electrons."}, "notes": ["Sites are numbered by element in the order of the structure's list, and are given only where an element's atoms differ by 0.05 e or more.", "A Bader charge is not an oxidation state: in a salt it's usually smaller, and in an alloy it also counts how the atoms share the space.", "Our own script averages the atoms' charges, and gives any maximum of the density on a bond between two like atoms of a non-metal or metalloid to those atoms."], "caution": "The crystal's structure or ground state is in some doubt; see the notes after the results.", "structure": {"cell": {"a": 7.082, "b": 9.096, "c": 11.712, "alpha": 75.49, "beta": 85.13, "gamma": 78.92}, "sites": [["Co", "2i", 0.1921, 0.4521, 0.2559], ["B", "2i", 0.0044, 0.1851, 0.8411], ["B", "2i", 0.0165, 0.6514, 0.2825], ["B", "2i", 0.0229, 0.6277, 0.1349], ["B", "2i", 0.1333, 0.8106, 0.28], ["B", "2i", 0.1558, 0.7731, 0.0418], ["B", "2i", 0.2186, 0.8814, 0.1336], ["B", "2i", 0.2518, 0.6198, 0.3382], ["B", "2i", 0.3803, 0.765, 0.2407], ["B", "2i", 0.3998, 0.7397, 0.0913], ["C", "2i", 0.0087, 0.6854, 0.7046], ["C", "2i", 0.0794, 0.316, 0.4], ["C", "2i", 0.1358, 0.256, 0.2182], ["C", "2i", 0.279, 0.2483, 0.3912], ["C", "2i", 0.3138, 0.2091, 0.2781], ["C", "2i", 0.3558, 0.8868, 0.6767], ["C", "2i", 0.3891, 0.844, 0.5668], ["C", "2i", 0.4325, 0.2229, 0.4677], ["C", "2i", 0.4992, 0.8597, 0.7546], ["P", "2i", 0.2885, 0.553, 0.068], ["P", "2i", 0.4677, 0.5464, 0.2287], ["H", "2i", 0.0084, 0.3585, 0.4736], ["H", "2i", 0.0818, 0.8946, 0.3448], ["H", "2i", 0.1024, 0.4113, 0.9064], ["H", "2i", 0.1225, 0.3675, 0.654], ["H", "2i", 0.1144, 0.2464, 0.1303], ["H", "2i", 0.1275, 0.827, 0.9399], ["H", "2i", 0.1542, 0.1, 0.8619], ["H", "2i", 0.1576, 0.6402, 0.7249], ["H", "2i", 0.2319, 1.0126, 0.0927], ["H", "2i", 0.213, 0.9434, 0.6987], ["H", "2i", 0.2912, 0.5746, 0.4398], ["H", "2i", 0.2704, 0.8673, 0.5083], ["H", "2i", 0.407, 0.2533, 0.552], ["H", "2i", 0.4726, 0.8935, 0.8377], ["H", "2i", 0.4655, 0.2322, 0.9726], ["H", "2i", 0.5063, 0.8128, 0.2726]], "relaxed_in": "r²SCAN+rVV10", "starting_structure": "a measured one from the Crystallography Open Database"}, "values": {"mean_charges_e": {"Co": 0.49, "B": 0.59, "C": -0.07, "P": -0.18, "H": -0.3}, "charges_of_unlike_sites_e": {"B1": 0.6, "B2": 0.6, "B3": 0.58, "B4": 0.56, "B5": 0.58, "B6": 0.63, "B7": 0.57, "B8": 0.58, "B9": 0.59, "C1": -0.12, "C2": -0.12, "C3": -0.13, "C4": -0.11, "C5": -0.1, "C6": -0.03, "C7": -0.03, "C8": 0.0, "C9": -0.01, "H1": 0.13, "H2": -0.62, "H3": -0.62, "H4": -0.63, "H5": 0.13, "H6": -0.6, "H7": -0.6, "H8": 0.13, "H9": -0.6, "H10": 0.08, "H11": -0.62, "H12": 0.07, "H13": 0.09, "H14": 0.09, "H15": -0.61, "H16": -0.6}, "mean_basin_volumes_Å3": {"Co": 9.2, "B": 6.4, "C": 10.6, "P": 22.8, "H": 9.1}}, "ground_state": {"method": "r²SCAN+rVV10", "program": "our DFT code", "energy_above_hull_meV_per_atom": 188, "magnetic_order": "none"}, "notes_on_the_results": {"notes": ["The remaining notes are on the crystal's structure and ground state.", "In our tests on crystals of molecules, so narrow a gap in r²SCAN+rVV10 was typically 40 to 50% narrower than HSE06's."]}, "run_times": {"this_property": ["Our DFT code, r²SCAN+rVV10 single point with Bader charges (74 atoms, 60 k-points): 46 s on 16 vCPUs (AMD EPYC)."]}}